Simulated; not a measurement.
{"formula": "CuCrHfS4", "space_group": "Cm", "property": "effective masses", "method": {"name": "r²SCAN without spin–orbit coupling or phonons, as the bare bands' conductivity masses, averaged over each edge's carriers at 300 K", "program": "The DFT code and BoltzTraP2 26.3.1", "known_error": "We have no test on magnets, whose masses depend strongly on the functional."}, "notes": ["A carrier's mass is the harmonic mean over directions.", "The distance to the next band is the least at one k-point, among the states within 0.1 eV of the edge.", "The moments are held in their order, which a real crystal may have lost at 300 K. Another order, even of nearly the same energy, can halve or double a heavy mass.", "The remaining notes are on the crystal's structure and ground state.", "r²SCAN can choose the wrong magnetic order, or give one to a crystal that really has none."], "caution": "The crystal's structure or ground state is in some doubt; see the notes after the results.", "structure": {"cell": {"a": 12.552, "b": 3.58, "c": 6.156, "beta": 98.8}, "sites": [["Cu", "2a", 0, 0, 0], ["Cr", "2a", 0.2177, 0, 0.0653], ["Hf", "2a", 0.712, 0, 0.5598], ["S", "2a", 0.0974, 0, 0.7065], ["S", "2a", 0.3253, 0, 0.4253], ["S", "2a", 0.5968, 0, 0.1838], ["S", "2a", 0.8229, 0, -0.0543]], "relaxed_in": "r²SCAN", "starting_structure": "a calculated one from the Materials Project"}, "values": {"electron_mass_mₑ": 0.68, "electron_masses_by_direction_mₑ": {"along b": 0.33, "at 15° from [10−1]": 0.86, "at 24° from [101]": 5.2}, "electron_density_of_states_mass_mₑ": 1.4, "effective_density_of_conduction_states_at_300_K_per_cm3": 4.3e+19, "distance_to_the_next_conduction_band_of_its_spin_eV": 0.16, "hole_mass_mₑ": 1.3, "hole_masses_by_direction_mₑ": {"at 20° from the normal to the ab plane": 0.98, "along b": 1.4, "at 4° from [10−1]": 1.9}, "hole_density_of_states_mass_mₑ": 1.5, "effective_density_of_valence_states_at_300_K_per_cm3": 4.8e+19, "distance_to_the_next_valence_band_of_its_spin_eV": 0.0}, "ground_state": {"method": "r²SCAN", "program": "dft", "energy_above_hull_meV_per_atom": 53, "magnetic_order": "antiferromagnetic"}, "notes_on_the_results": {"notes": ["The magnetic cell is twice as large as the crystal's primitive cell. That folds the bands, so the next band can be the same one, brought from another wavevector.", "The remaining notes are on the crystal's structure and ground state.", "The crystal's relaxation moved far from the starting structure.", "The crystal lies 53 meV per atom above another structure of this formula, one from the Materials Project in space group Imma.", "Without a U, the gap in r²SCAN of a compound with moments on an open d shell can be several times too narrow."]}, "run_times": {"this_property": ["r²SCAN single point with band energies, 6 runs (14 atoms, 135 k-points, spin-polarised): from 29 s (bands at 47 k-points) to 2.7 min (bands at 320 k-points) on 16 vCPUs, summing to 8.1 min.", "BoltzTraP2, band interpolation and Boltzmann transport (14 atoms, 12 bands, 608 irreducible k-points): 31 s on 4 vCPUs (Intel Xeon).", "Together these used 2.2 vCPU-hours."]}}